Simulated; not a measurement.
{"formula": "BaAgSn2Se6", "space_group": "C2/c", "property": "plasma frequency and Fermi velocity", "method": {"name": "r²SCAN+rVV10", "program": "The DFT code and BoltzTraP2 26.3.1", "known_error": "In our tests on 28 metals, its plasma frequencies missed the measured ones by 13% in the median and were mostly too high, most of all in the magnets Fe and FeSn, at 1.7 and 2.6 times the measured."}, "notes": ["BoltzTraP2 interpolated the bands from 826 irreducible k-points. The sums over the Fermi surface are at 300 K, without spin–orbit coupling. The plasma frequency is Drude's, unscreened. All electrons are taken to have one mean free path λ, which isn't calculated. Correlations that make electrons heavier are left out.", "The remaining notes are on the crystal's structure and ground state.", "r²SCAN+rVV10 puts Cu's and Ag's filled d levels too high, so such a compound's gap is typically 0.6 to 1.1 eV too narrow, and can close."], "caution": "Some of these results are doubtful; see the notes after them.", "values": {"plasma_frequency_eV": 0.96, "rms_fermi_velocity_1e5_m_per_s": 1.87, "resistivity_times_mean_free_path_1e-16_ohm_m2": 106, "lowest_plasma_frequency_eV": 0.81, "highest_plasma_frequency_eV": 1.14, "resistivity_times_mean_free_path_along_best_axis_1e-16_ohm_m2": 76.6, "resistivity_times_mean_free_path_along_worst_axis_1e-16_ohm_m2": 150}, "structure": {"cell": {"a": 14.698, "b": 12.214, "c": 7.096, "beta": 113.2}, "sites": [["Ag", "4e", 0, 0.1091, 0.25], ["Ba", "4e", 0, 0.6951, 0.25], ["Sn", "8f", 0.2278, 0.3933, 0.3704], ["Se", "8f", 0.1008, 0.0769, 0.6296], ["Se", "8f", 0.1215, 0.4797, 0.5402], ["Se", "8f", 0.1606, 0.2088, 0.2154]], "relaxed_in": "r²SCAN+rVV10", "starting_structure": "a calculated one from the Alexandria database"}, "ground_state": {"method": "r²SCAN+rVV10", "program": "dft", "energy_above_hull_meV_per_atom": 100, "magnetic_order": "none"}, "notes_on_the_results": {"notes": ["The plasma frequency is 1.14 eV at 16° from a, 0.89 along b and 0.81 at 16° from the normal to the ab plane, with a root mean square of 0.96. On their own k-mesh, these sums have 0.29 states per eV and atom at the Fermi level.", "The resistivity times λ is 76.6 × 10⁻¹⁶ Ω m² at 18° from a, 116 along b and 150 at 18° from the normal to the ab plane, with a harmonic mean of 106.", "In this method it has few carriers, whose number rests on a slight overlap of the bands, so these figures are only rough."]}, "run_times": {"this_property": ["r²SCAN+rVV10 single point with band energies, 7 runs (20 atoms, 90 k-points): from 24 s (bands at 39 k-points) to 2.4 min (bands at 320 k-points) on 16 vCPUs, summing to 11 min.", "BoltzTraP2, band interpolation and Boltzmann transport, 4 runs (20 atoms, 4 bands): from 2 s (39 irreducible k-points) to 4 s (826 irreducible k-points) on 4 vCPUs (AMD EPYC), summing to 10 s.", "Together these used 2.9 vCPU-hours."]}}